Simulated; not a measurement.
{"material": "amorphous SiO₂/largely crystalline HfO₂ with an oxide layer of 75% Mg and 25% Ta", "family": "dipole layers between amorphous silica and largely crystalline hafnia", "design": {"dopant": "Mg", "codopant": "Ta", "share": 25}, "added_cations_1e14_per_cm2": {"Mg": 5.44, "Ta": 1.81}, "method": "Learned potentials made this structure. NEP89 quenched the two films, and PET-MAD relaxed them, and then, with every mass set to 25 u, melted the middle of the stack at 5000 K, held it at 3200 K for 4.5 ps, cooled it to 1400 K in 9 ps and then to 100 K, and relaxed it. r²SCAN at 500 eV (PAW, Γ point, dipole correction) then relaxed it for up to 12 steps, towards 0.12 eV/Å. Atoms tagged 0 stayed where the potentials put them, and those tagged 2 moved as one body. The undoped stacks' and crystalline oxides' values were calculated beforehand in the DFT code, with the same PAW files. A threshold shift is the vacuum step of a blank, which is the same stack with a layer of HfO₂, less this stack's.", "check_against_measurements": "This method missed its check: for six elements, differences between mean shifts were 0.32 V off, where 0.25 was allowed and predicting no change gives 0.44. That supports a large change's direction, and not its size. The other quantities are unchecked.", "limits": "There is no silicon channel, gate metal or fixed charge, and the layer was put at the interface by hand. The potentials have no explicit long-range electrostatics. PET-MAD's energies favour large dipoles more than r²SCAN's do, so it probably exaggerates differences between layers. The slab's free faces can set its gap. The melt's height is fixed by an assumed volume for each oxide, which the added thickness mostly repeats.", "note": "This is one small glass. Its step scatters from glass to glass by 0.6 to 1.2 V, depending on the layer, so only the mean of many is a prediction. A state's shares are as the DFT code divides it among the atoms, and another division would give other shares.", "zero_of_the_shifts": "The blank only adds HfO₂ to HfO₂, which should shift nothing, yet its vacuum step lies 0.26 ± 0.05 V from that of the stack with no layer, for an unknown cause. So the zero of these shifts is unsure by about that much, and those from the blank were mostly more negative than the measured ones.", "threshold_shift_of_all_cells_V": {"mean": -0.267, "standard_error": 0.081, "cells": 128, "mean_from_the_stack_with_no_layer": -0.003}, "r2SCAN": {"vacuum_step_hafnia_less_silica_eV": -1.624, "slab_gap_eV": 4.222, "highest_filled_state_shares": {"O": 0.96, "Si": 0.02, "Hf": 0.01, "Mg": 0.01, "Ta": 0.01}, "lowest_empty_state_shares": {"O": 0.41, "Si": 0.01, "Hf": 0.14, "Mg": 0.02, "Ta": 0.43}, "threshold_shift_V": 0.673, "largest_force_left_eV_per_angstrom": 0.078, "dopants": {"Mg": {"effective_coordination_number": 4.21, "oxygen_bond_angstrom": 2.044, "share_of_its_oxygens_on_Si": 0.43, "share_of_its_oxygens_on_Hf": 0.52}, "Ta": {"effective_coordination_number": 4.89, "oxygen_bond_angstrom": 1.939, "share_of_its_oxygens_on_Si": 0.27, "share_of_its_oxygens_on_Hf": 0.45}}, "Si_O_Si_bridges": 41, "oxygens_on_one_Si": 14, "O_O_bonds": 0}, "structure_from_the_learned_potentials": {"cell_angstrom": [10.5, 10.5, 28.0], "elements": "O O O O Si O O Si O O O Si O O Si O O Si O O O O O O O O O O Si O Si O Si O O Si O Si O O O O Si O Si O O Si O O Si Si Si O O Si O O O O O Si Si O Si Si O Si Si Si O O O O O O O O O O Hf Hf Hf Hf Hf O Hf O O Hf Hf O O O O O O O O Hf O O O Hf Hf O Hf O O Hf Hf O Hf O O Hf O O O O O O Hf O O Hf Hf Hf O O Hf Hf Hf O Hf O O O O O O O O O Mg Mg O O Mg O O Mg Mg O O Ta O Mg Ta O O O O", "tags": "0100001010110000100011001011011001110111011010101010100011111110001101102121212122212111221212222211221212211112222121111221121121112222111112211111111111111111111", "positions_angstrom": [[1.927, 1.31, 7.553], [5.403, 8.726, 11.908], [3.949, 4.829, 5.782], [0.362, 1.265, 5.432], [1.901, 1.433, 5.92], [4.692, 8.739, 5.298], [3.185, 6.872, 12.317], [2.369, 4.428, 5.912], [7.756, 9.083, 13.508], [0.579, 6.617, 7.356], [2.97, 2.734, 18.885], [4.294, 7.932, 12.905], [9.398, 4.539, 7.133], [5.057, 4.369, 7.983], [8.849, 8.543, 5.978], [2.846, 0.21, 5.406], [9.817, 10.048, 12.079], [0.757, 1.27, 8.67], [10.086, 7.746, 5.257], [2.122, 8.178, 5.777], [6.354, 6.556, 11.161], [0.432, 0.706, 16.954], [7.41, 8.107, 5.345], [7.438, 3.297, 8.358], [6.846, 4.261, 10.441], [5.612, 6.641, 6.592], [1.757, 9.323, 11.56], [1.863, 0.879, 13.312], [5.364, 5.053, 6.552], [9.992, 3.496, 11.762], [2.285, 5.487, 12.696], [6.166, 9.104, 7.416], [8.04, 3.655, 6.881], [1.926, 4.54, 11.399], [0.158, 4.96, 9.48], [8.699, 7.929, 9.173], [9.86, 1.13, 7.865], [8.998, 10.128, 13.524], [5.044, 2.536, 9.752], [0.913, 2.548, 9.686], [2.357, 2.89, 5.359], [7.438, 8.691, 9.959], [7.634, 5.675, 10.704], [6.804, 4.389, 6.071], [0.623, 3.858, 10.627], [1.598, 4.3, 7.368], [3.794, 0.722, 11.454], [5.981, 8.136, 6.108], [6.467, 1.184, 11.472], [1.528, 5.65, 5.157], [5.122, 1.128, 10.577], [9.491, 1.085, 6.278], [6.035, 3.637, 9.118], [8.904, 10.156, 5.826], [3.611, 9.394, 7.604], [0.962, 7.053, 5.839], [0.825, 5.768, 13.402], [10.019, 8.322, 10.056], [8.253, 6.354, 9.335], [0.696, 0.034, 9.676], [4.939, 7.941, 9.456], [6.09, 8.021, 10.601], [2.697, 10.404, 12.392], [8.875, 8.168, 7.552], [4.966, 9.235, 8.495], [0.256, 5.11, 7.871], [3.592, 9.345, 13.367], [2.574, 4.078, 18.101], [3.306, 9.262, 6.005], [0.291, 9.53, 10.87], [5.228, 0.02, 9.4], [8.444, 2.309, 6.058], [2.561, 6.544, 22.781], [2.466, 0.299, 19.179], [2.557, 1.295, 22.783], [5.739, 4.45, 15.491], [6.059, 8.984, 22.839], [6.133, 0.068, 19.165], [4.306, 1.334, 20.829], [7.821, 5.249, 17.303], [9.56, 5.173, 21.309], [4.31, 2.588, 22.413], [0.81, 7.836, 22.411], [9.62, 4.183, 17.117], [7.808, 7.837, 22.411], [2.719, 10.336, 15.639], [0.663, 6.912, 18.645], [9.658, 0.207, 19.105], [7.808, 1.337, 20.828], [0.81, 2.586, 22.412], [0.865, 1.602, 18.684], [2.56, 8.985, 22.843], [1.195, 3.476, 17.478], [0.811, 4.058, 21.023], [0.805, 1.336, 20.827], [2.56, 3.736, 22.841], [9.558, 6.541, 22.781], [7.807, 6.587, 20.826], [4.677, 7.366, 16.836], [2.81, 8.564, 16.713], [6.058, 6.544, 22.781], [9.56, 3.732, 22.834], [2.649, 7.751, 18.592], [2.562, 10.423, 21.314], [9.633, 9.615, 17.26], [6.059, 1.295, 22.783], [6.059, 5.173, 21.31], [5.426, 1.452, 14.188], [0.778, 8.396, 16.934], [7.907, 6.743, 18.651], [4.339, 1.169, 18.74], [7.809, 9.31, 21.023], [6.059, 10.424, 21.313], [9.56, 8.981, 22.834], [6.06, 3.735, 22.838], [7.832, 1.561, 18.642], [4.307, 6.585, 20.824], [7.807, 8.014, 16.814], [9.853, 3.91, 15.156], [6.05, 2.573, 18.879], [5.96, 5.299, 19.077], [4.309, 4.058, 21.024], [4.309, 7.835, 22.411], [9.533, 2.725, 18.62], [4.316, 9.973, 17.486], [7.81, 2.588, 22.412], [6.256, 9.232, 17.481], [6.148, 3.992, 17.412], [4.309, 9.308, 21.024], [2.382, 5.319, 19.161], [4.232, 5.778, 15.231], [4.39, 6.622, 18.706], [9.561, 10.423, 21.311], [0.813, 9.309, 21.025], [2.56, 5.173, 21.311], [7.809, 4.06, 21.022], [6.106, 7.818, 18.94], [3.248, 4.814, 13.831], [9.498, 8.077, 18.755], [7.811, 0.086, 17.243], [3.841, 4.796, 17.279], [9.56, 1.291, 22.784], [0.808, 6.584, 20.827], [9.592, 5.506, 19.189], [7.46, 7.633, 14.757], [1.003, 0.556, 14.998], [9.908, 9.88, 14.87], [7.816, 3.795, 13.384], [0.55, 6.71, 15.213], [9.019, 6.412, 14.517], [8.247, 1.091, 13.528], [8.105, 2.398, 11.992], [6.41, 0.025, 13.083], [7.643, 2.76, 16.783], [8.72, 5.771, 11.852], [4.506, 0.544, 15.528], [4.672, 1.94, 16.787], [6.988, 2.713, 14.764], [9.369, 4.868, 13.485], [2.543, 7.063, 15.419], [5.787, 9.669, 15.476], [5.194, 7.167, 14.054], [0.294, 5.866, 16.987]]}, "structure_after_r2SCAN": {"cell_angstrom": [10.5, 10.5, 28.0], "elements": "O O O O Si O O Si O O O Si O O Si O O Si O O O O O O O O O O Si O Si O Si O O Si O Si O O O O Si O Si O O Si O O Si Si Si O O Si O O O O O Si Si O Si Si O Si Si Si O O O O O O O O O O Hf Hf Hf Hf Hf O Hf O O Hf Hf O O O O O O O O Hf O O O Hf Hf O Hf O O Hf Hf O Hf O O Hf O O O O O O Hf O O Hf Hf Hf O O Hf Hf Hf O Hf O O O O O O O O O Mg Mg O O Mg O O Mg Mg O O Ta O Mg Ta O O O O", "tags": "0100001010110000100011001011011001110111011010101010100011111110001101102121212122212111221212222211221212211112222121111221121121112222111112211111111111111111111", "positions_angstrom": [[1.927, 1.31, 7.553], [5.391, 8.783, 11.833], [3.949, 4.829, 5.782], [0.362, 1.265, 5.432], [1.901, 1.433, 5.92], [4.692, 8.739, 5.298], [3.198, 6.877, 12.161], [2.369, 4.428, 5.912], [7.777, 8.913, 13.276], [0.579, 6.617, 7.356], [2.976, 2.617, 18.579], [4.294, 7.924, 12.784], [9.398, 4.539, 7.133], [5.057, 4.369, 7.983], [8.849, 8.543, 5.978], [2.846, 0.21, 5.406], [9.814, 10.057, 11.941], [0.757, 1.27, 8.67], [10.086, 7.746, 5.257], [2.122, 8.178, 5.777], [6.457, 6.644, 11.235], [0.344, 0.601, 16.674], [7.41, 8.107, 5.345], [7.438, 3.297, 8.358], [6.742, 4.348, 10.392], [5.612, 6.641, 6.592], [1.764, 9.259, 11.496], [1.867, 0.893, 13.149], [5.364, 5.053, 6.552], [10.102, 3.413, 11.717], [2.323, 5.472, 12.514], [6.166, 9.104, 7.416], [8.04, 3.655, 6.881], [2.014, 4.537, 11.21], [0.119, 4.945, 9.467], [8.702, 7.923, 9.149], [9.86, 1.13, 7.865], [8.971, 9.989, 13.363], [5.052, 2.53, 9.737], [0.942, 2.534, 9.651], [2.357, 2.89, 5.359], [7.486, 8.737, 9.938], [7.628, 5.683, 10.658], [6.804, 4.389, 6.071], [0.675, 3.847, 10.558], [1.598, 4.3, 7.368], [3.79, 0.683, 11.344], [5.981, 8.136, 6.108], [6.502, 1.11, 11.403], [1.528, 5.65, 5.157], [5.145, 1.116, 10.532], [9.491, 1.085, 6.278], [6.023, 3.642, 9.1], [8.904, 10.156, 5.826], [3.611, 9.394, 7.604], [0.962, 7.053, 5.839], [0.856, 5.7, 13.204], [10.055, 8.257, 10.004], [8.199, 6.369, 9.278], [0.726, 0.003, 9.628], [4.99, 7.93, 9.446], [6.15, 8.057, 10.579], [2.696, 10.383, 12.269], [8.875, 8.168, 7.552], [4.966, 9.235, 8.495], [0.256, 5.11, 7.871], [3.582, 9.336, 13.283], [2.554, 3.948, 17.784], [3.306, 9.262, 6.005], [0.314, 9.478, 10.787], [5.26, 0.03, 9.35], [8.444, 2.309, 6.058], [2.535, 6.387, 22.442], [2.441, 0.15, 18.83], [2.531, 1.138, 22.444], [5.746, 4.352, 15.208], [6.033, 8.828, 22.5], [6.106, -0.082, 18.819], [4.28, 1.178, 20.49], [7.804, 5.086, 17.003], [9.534, 5.016, 20.97], [4.283, 2.431, 22.074], [0.784, 7.68, 22.072], [9.617, 4.049, 16.861], [7.782, 7.68, 22.072], [2.598, 10.291, 15.448], [0.649, 6.776, 18.328], [9.621, 0.06, 18.797], [7.782, 1.18, 20.489], [0.783, 2.43, 22.073], [0.843, 1.476, 18.375], [2.534, 8.828, 22.504], [1.18, 3.319, 17.179], [0.785, 3.902, 20.684], [0.779, 1.179, 20.488], [2.534, 3.579, 22.502], [9.532, 6.384, 22.442], [7.78, 6.43, 20.487], [4.677, 7.302, 16.547], [2.774, 8.486, 16.436], [6.031, 6.387, 22.442], [9.533, 3.576, 22.495], [2.635, 7.618, 18.289], [2.536, 10.266, 20.975], [9.601, 9.471, 16.952], [6.033, 1.138, 22.444], [6.033, 5.016, 20.971], [5.309, 1.426, 13.903], [0.755, 8.253, 16.646], [7.872, 6.602, 18.321], [4.322, 1.042, 18.41], [7.783, 9.153, 20.684], [6.033, 10.267, 20.974], [9.534, 8.824, 22.495], [6.034, 3.578, 22.499], [7.81, 1.399, 18.311], [4.281, 6.428, 20.485], [7.741, 7.841, 16.48], [9.914, 3.687, 14.922], [6.033, 2.426, 18.59], [5.93, 5.164, 18.75], [4.283, 3.901, 20.685], [4.283, 7.678, 22.072], [9.503, 2.587, 18.335], [4.3, 9.87, 17.134], [7.784, 2.431, 22.073], [6.218, 9.084, 17.124], [6.127, 3.835, 17.119], [4.283, 9.151, 20.685], [2.342, 5.18, 18.84], [4.249, 5.691, 14.995], [4.377, 6.508, 18.393], [9.535, 10.266, 20.972], [0.787, 9.152, 20.686], [2.534, 5.016, 20.972], [7.783, 3.903, 20.683], [6.085, 7.695, 18.63], [3.291, 4.742, 13.593], [9.456, 7.92, 18.425], [7.789, -0.08, 16.912], [3.805, 4.69, 16.962], [9.534, 1.134, 22.445], [0.782, 6.427, 20.488], [9.576, 5.358, 18.853], [7.472, 7.407, 14.456], [0.917, 0.545, 14.772], [9.917, 9.701, 14.663], [7.854, 3.655, 13.178], [0.555, 6.669, 14.971], [9.062, 6.244, 14.35], [8.205, 0.936, 13.462], [8.175, 2.197, 11.893], [6.386, -0.112, 13.014], [7.606, 2.596, 16.496], [8.794, 5.672, 11.717], [4.4, 0.475, 15.208], [4.636, 1.857, 16.486], [6.917, 2.602, 14.503], [9.428, 4.694, 13.316], [2.558, 6.999, 15.129], [5.757, 9.668, 15.118], [5.225, 7.116, 13.865], [0.331, 5.71, 16.688]]}, "run_times": ["melt and quench of 2 cells with the learned potential PET-MAD, 64 runs (163 atoms): 2,509 to 5,820 s each on 4 vCPUs (AMD EPYC, Intel Xeon).", "r²SCAN relaxation, 128 runs (163 atoms): 96 to 949 s each on 16 vCPUs (AMD EPYC, Intel Xeon).", "HSE06 single point, 4 runs (163 atoms): 372 to 1,101 s each on 16 vCPUs (AMD EPYC, Intel Xeon)."]}